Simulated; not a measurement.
{"formula": "Rb2USe2Br2", "space_group": "I4/mmm", "property": "orbital make-up of the electronic states", "method": {"name": "r²SCAN+rVV10, with Löwdin's projections of the states", "program": "our DFT code", "known_error": "In our tests on 61 crystals, our DFT code and VASP agreed within 0.05 eV on a centre and 1 point on a share nine times in ten, but another choice of orbitals often changes a share by 10 to 60% of itself, and typically moves a centre by 0.1 eV, or by 0.3 for an early metal's d and 0.7 for a metal's p."}, "notes": ["Our DFT code projects the states on free atoms' orbitals, made orthogonal by Löwdin's method, and our own script averages over energy, so counts and shares are approximate.", "A shell's centre is the mean energy of the middle 80% of its filled states, over all its element's atoms, and its marks are the means around their 10% and 90% points. Its count includes its share of the bonds, so a formally empty shell has one too.", "Energies are from the valence-band top, and states are counted down to −12 eV, or −17 for Rb 4p, U 6d, Se 4p and Br 4p. A shell may have gaps between its marks, so its centre is a mean and needn't be a level. Weight in a distant band can pull a mark far out, and the centre too.", "In reality the 5f states of U are much changed by spin–orbit coupling and by correlation, which are left out, so their figures are only a rough guide.", "The shares of the highest filled and the lowest empty state are means over any states that are degenerate with them. Those within 0.3 eV can differ, since a flatter band nearby can outweigh that state.", "The rest of the states lies in shells that aren't named, such as most elements' outer s, or in no orbital, as between the atoms. Most metals' empty p shells aren't projected on, so their neighbours' counts and shares take in part of that weight.", "The d shell of U is wide enough to take in part of the neighbours' states, so its weight in the filled states can be too high.", "These states are calculated without spin–orbit coupling, which would split Br 4p, Rb 4p and Se 4p.", "The remaining notes are on the crystal's structure and ground state.", "A partly filled 5f shell has several states in r²SCAN, and a calculation can end in one that is up to 0.1 eV per atom above the lowest, with another gap and another ranking of the magnetic orders.", "The ground state's moments on uranium are the spins alone, without the orbital moments that spin–orbit coupling brings. The real moments on uranium, and their order, may be quite different, or they may vanish.", "r²SCAN puts the filled 5f levels of uranium too high and the empty ones too low, so the real gap may be much wider than r²SCAN's.", "With spin–orbit coupling a gap in r²SCAN+rVV10 is usually too narrow, so it needn't be nearer the real one than the gap without.", "r²SCAN+rVV10 can choose the wrong magnetic order, or give one to a crystal that really has none."], "caution": "The crystal's structure or ground state is in some doubt; see the notes after the results.", "values": {"filled_shells": {"Rb 4p": {"electrons_per_atom": 6.0, "centre_eV": -11.11, "lower_mark_eV": -11.2, "upper_mark_eV": -11.0}, "U 6d": {"electrons_per_atom": 2.4, "centre_eV": null, "lower_mark_eV": null, "upper_mark_eV": -2.0}, "U 5f": {"electrons_per_atom": 2.9, "centre_eV": -0.74, "lower_mark_eV": -2.4, "upper_mark_eV": -0.1}, "Se 4p": {"electrons_per_atom": 4.6, "centre_eV": -2.15, "lower_mark_eV": -3.6, "upper_mark_eV": -1.3}, "Br 4p": {"electrons_per_atom": 5.5, "centre_eV": -3.13, "lower_mark_eV": -3.8, "upper_mark_eV": -2.3}}, "shares_within_0.3_eV_of_the_valence_band_top_percent": {"U 5f": 87, "Se 4p": 8, "Br 4p": 4, "U 6d": 1, "the rest": 1}, "shares_within_0.3_eV_of_the_conduction_band_bottom_percent": {"U 5f": 89, "Se 4p": 6, "U 6d": 2, "Br 4p": 1, "the rest": 2}, "shares_of_the_highest_filled_state_percent": {"U 5f": 83, "Se 4p": 11, "Br 4p": 5, "the rest": 1}, "shares_of_the_lowest_empty_state_percent": {"U 5f": 92, "Se 4p": 4, "U 6d": 2, "Br 4p": 1, "the rest": 3}}, "structure": {"cell": {"a": 5.506, "c": 17.242}, "sites": [["Rb", "4e", 0, 0, 0.3648], ["U", "2a", 0, 0, 0], ["Se", "4c", 0, 0.5, 0], ["Br", "4e", 0, 0, 0.1681]], "relaxed_in": "r²SCAN+rVV10", "starting_structure": "a calculated one from the Alexandria database"}, "ground_state": {"method": "r²SCAN+rVV10", "program": "our DFT code", "energy_above_hull_meV_per_atom": 66, "magnetic_order": "antiferromagnetic"}, "notes_on_the_results": {"notes": ["Part of U 6d lies far down, among the s bands, which pull its lower mark down to −12.9 eV, and can pull its centre too, which comes out at −4.47 eV, so neither is given as a value.", "The highest energy at which Rb 4p holds most of the states is −10.97 eV, and the next band begins 6.55 eV above that.", "The remaining notes are on the crystal's structure and ground state.", "In its magnetic order, a distortion strains the crystal by up to 0.4% and shifts atoms by up to 0.03 Å, which is averaged out in the structure that is given."]}, "run_times": {"this_property": ["Our DFT code, r²SCAN+rVV10 single point with density of states (14 atoms, 108 k-points, 726-point k-mesh for the density of states, spin-polarised): 8.0 min on 16 vCPUs (Intel Xeon)."]}}